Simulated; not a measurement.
{"formula": "HfZr2Ni4Sb4", "space_group": "I-42m", "property": "refractive index and optical absorption", "method": {"name": "r²SCAN by independent particles, moved to HSE06's gap, without excitons, local fields, phonons or spin–orbit coupling", "program": "dft", "known_error": "In our tests on 54 crystals with direct gaps over 1.2 eV, it missed the refractive index measured below the gap by 3% on average, while Abbe numbers were about a quarter too high, and absorption near the edge was often only half the measured."}, "notes": ["If p, d or f levels of Sb form a band edge, spin–orbit coupling mixes them, which can brighten a weak or forbidden transition, though not one that parity forbids.", "The onsets share the error of HSE06's gap. In our tests on eight compounds of Cr, Fe, Co or Ni without moments, HSE06's gap was always wider than the measured one, by 0.5 to 2.3 eV, about as much as it lay above plain r²SCAN's.", "Coordinates of k are in the reciprocal axes of the conventional cell."], "caution": "The crystal's structure or ground state is in some doubt; see the notes after the results.", "values": {"refractive_index_at_long_wavelengths": 4.09, "electronic_permittivity": 16.7, "refractive_index_at_589_nm": 5.32, "refractive_index_at_589_nm_by_polarisation": {"across c": 5.09, "along c": 5.74}, "birefringence_at_long_wavelengths": 0.018, "birefringence_at_589_nm": 0.653, "abbe_number": null, "onset_of_direct_absorption_at_1_per_μm_eV": 1.46, "onset_above_band_gap_eV": 0.62, "onset_of_direct_absorption_at_10_per_μm_eV": 1.74, "direct_absorption_at_589_nm_per_μm": 35, "efficiency_of_an_ideal_solar_cell_0.5_μm_thick_by_direct_absorption_percent": 15.5}, "structure": {"cell": {"a": 6.059, "c": 11.991}, "sites": [["Hf", "2a", 0, 0, 0], ["Zr", "4d", 0, 0.5, 0.25], ["Ni", "8i", 0.239, 0.239, 0.1283], ["Sb", "4c", 0, 0.5, 0], ["Sb", "4e", 0, 0, 0.2624]], "relaxed_in": "r²SCAN", "starting_structure": "a calculated one from the Open Quantum Materials Database"}, "ground_state": {"method": "r²SCAN", "program": "dft", "energy_above_hull_meV_per_atom": 1, "magnetic_order": "none"}, "notes_on_the_results": {"notes": ["Every transition is moved up by 0.26 eV, which makes the least direct gap 1.38 eV, as in HSE06. The band gap in HSE06 is 0.84 eV, and without phonons nothing is absorbed between the two.", "The transition across r²SCAN's least direct gap, at a point near k = (0.34, 0, 1), is forbidden or nearly so: its Kane energy 2|p|²/m is under 0.01 eV. The first transition at that point whose mean Kane energy is 1 eV or more lies 1.15 eV higher.", "The polarisations' onsets lie close together: their spread, from where one reaches 1 per μm to where all do, is 0.02 eV.", "Up to 8 eV, the mean ε₂, smoothed, has a peak of 22 at 2.3 eV.", "Light of 589 nm lies above the direct gap, so the index there is the real part of a complex one, which we haven't tested and which can change fast with the wavelength. The mean index doesn't rise from 656 nm to 486, where it is 5.58 and 4.51, so it has no Abbe number.", "Sunlight (AM1.5G) offers 52.5 mA/cm² above the band gap of 0.84 eV, of which a film 500 nm thick on a mirror, with no reflection at its front, absorbs 31.0 by direct transitions. With only the radiative loss of a perfect absorber with that gap, a film's efficiency would be 15.5%. With so indirect a gap a real film also absorbs with a phonon's help, as silicon does, and could be far more efficient.", "The remaining notes are on the crystal's structure and ground state.", "Without spin–orbit coupling, a narrow gap in r²SCAN of a compound of Sb, Te, Hg or Tl can be too wide as well as too narrow."]}, "run_times": {"this_property": ["HSE06 single point with band energies (11 atoms, 75 k-points, bands at 9 k-points): 73 s on 16 vCPUs (AMD EPYC).", "r²SCAN single point with independent-particle optics, 2 runs (11 atoms, 147 k-points): 31 s (1 k-point for the optics, 51 empty bands) and 9.4 min (78 empty bands) on 4 vCPUs (AMD EPYC).", "Together these used 59 vCPU-minutes."]}}